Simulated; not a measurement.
{"formula": "Ba3InSe4Br", "space_group": "I4/mcm", "property": "point defect", "of": {"defect": "N on Se's site"}, "method": {"name": "r²SCAN+rVV10 supercell at one k-point, searched from several starting structures in PBEsol, corrected for its size, and set against HSE06's band edges", "program": "VASP 6.6.1, with our DFT code for the band edges and the permittivity, and pydefect 0.10.1 for the correction", "known_error": "Twenty-four acceptors' levels were 0.26 eV from measured ones on average, and mostly too deep; formation energies were 0.5 eV off for Schottky and Frenkel pairs, nearly all in halides, and a like calculation of neutral oxygen vacancies was 0.8 eV off."}, "notes": ["Charges from +3 to −1 were calculated, in a supercell of 54 atoms whose images lie 9.7 Å apart. There, at one mean-value k-point, away from Γ, VASP relaxed 15 defect structures with PBEsol, and then, with r²SCAN+rVV10, the best at each charge that the defect held. A relaxation stops, often at its first step in the second functional, once it is predicted to gain under 4 meV more in the first or 8 meV in the second, and that gain is counted. One that runs out of steps may have up to 50 meV left. The size correction (after Kumagai and Oba) uses a static permittivity of 16 to 20 by axis.", "Br₂ and N₂ are taken as no richer than at 1000 K and 1 bar, and all else is at 0 K.", "The remaining notes are on the crystal's structure and ground state.", "The gap in r²SCAN+rVV10 is typically 20 to 30% too narrow, by our tests."], "caution": "Some of these results are doubtful; see the notes after them.", "structure": {"cell": {"a": 8.663, "c": 14.992}, "sites": [["Ba", "4a", 0, 0, 0.25], ["Ba", "8h", 0.1506, 0.6506, 0], ["In", "4b", 0, 0.5, 0.25], ["Se", "16l", 0.1614, 0.6614, 0.3578], ["Br", "4c", 0, 0, 0]], "relaxed_in": "r²SCAN+rVV10", "starting_structure": "a calculated one from the Open Quantum Materials Database"}, "values": {"host_band_gap_eV": 3.15, "stable_charges": [3, 2, 1, 0, -1], "transition_levels": [{"charges": "+3/+2", "above_valence_band_eV": 0.33, "below_conduction_band_eV": 2.82}, {"charges": "+2/+1", "above_valence_band_eV": 0.54, "below_conduction_band_eV": 2.6}, {"charges": "+1/0", "above_valence_band_eV": 1.1, "below_conduction_band_eV": 2.04}, {"charges": "0/-1", "above_valence_band_eV": 1.23, "below_conduction_band_eV": 1.92}], "formation_energy_with_fermi_level_at_valence_band_top_eV": {"+3": 1.6, "+2": 1.92, "+1": 2.47, "0": 3.57, "-1": 4.8}, "formation_energy_with_fermi_level_in_mid_gap_eV": 3.23, "growth_for_these_energies": {"favours_the_defect": "most", "chemical_potentials_from_elements_at_0_K_eV": {"N": -1.03, "Se": -1.38}, "in_equilibrium_with": ["elemental In", "N₂ gas at 1000 K and 1 bar", "solid BaBr₂ from the Materials Project", "solid BaSe from the Materials Project"]}, "unpaired_electrons": {"+3": 0, "+2": 1, "+1": 0, "0": 1, "-1": 0}, "capture_of_a_carrier": {"charge_before": 0, "captures": "electron", "zero_phonon_line_eV": 1.92, "relaxation_energy_eV": 0.71, "mean_phonon_energy_meV": 19, "huang_rhys_factor": 37.3, "classical_barrier_to_nonradiative_capture_eV": 0.52, "emission_peak_if_radiative_eV": 1.21, "emission_width_at_300_K_eV": 0.46}}, "ground_state": {"method": "r²SCAN+rVV10", "program": "our DFT code", "energy_above_hull_meV_per_atom": 0, "magnetic_order": "none"}, "notes_on_the_results": {"notes": ["Aligned by the mean electrostatic potential, HSE06's valence-band top lies 0.31 eV below r²SCAN+rVV10's, and its conduction-band bottom 0.20 eV above r²SCAN+rVV10's, whose gap is 2.64 eV with the supercell's settings. Unless it is said below, a deep level stays put while those edges move, so its depth changes by that edge's shift.", "At a charge of −1, it has 1 In at 2.08 Å and 3 Ba at 2.51 to 2.76 Å, where Se had 1 In at 2.55 Å and 3 Ba at 3.14 to 3.44 Å, and lies 0.7 Å off the site, and one Ba atom has moved 0.8 Å towards the defect's site. At a charge of 0, with one unpaired electron and 82% of the atoms' spin on one N, it has 1 In at 2.13 Å and 3 Ba at 2.71 to 2.94 Å, where Se had 1 In at 2.55 Å and 3 Ba at 3.14 to 3.44 Å, and lies 0.6 Å off the site. At a charge of +1, it has 1 Se at 1.92 Å, 1 In at 2.19 Å and 1 Ba at 2.79 Å, where Se had 1 In at 2.55 Å and 3 Ba at 3.14 to 3.44 Å (of which 2 Ba are now 4.24 to 4.60 Å away), and lies 1.0 Å off the site, and one Se atom has moved 1.1 Å towards the defect's site. At a charge of +2, with one unpaired electron and 70% of the atoms' spin on one N, it has 1 Se at 1.83 Å, 1 In at 2.27 Å and 1 Ba at 3.30 Å, where Se had 1 In at 2.55 Å and 3 Ba at 3.14 to 3.44 Å (of which 2 Ba are now 4.27 to 4.65 Å away), and lies 1.1 Å off the site, and one Se atom has moved 1.2 Å towards the defect's site. At a charge of +3, it has 1 Se at 1.92 Å, 1 In at 2.15 Å and 1 Ba at 2.76 Å, where Se had 1 In at 2.55 Å and 3 Ba at 3.14 to 3.44 Å (of which 2 Ba are now 4.13 to 4.67 Å away), and lies 1.1 Å off the site, and one Se atom has moved 1.2 Å towards the defect's site, and two Se have formed a bond of 2.38 Å.", "At a charge of 0 the defect can capture an electron from the conduction-band bottom, which frees 1.92 eV. The atoms then move, by 5.2 amu^½ Å in mass-weighted distance, and give 0.71 eV to phonons, so the emission peaks at 1.21 eV. Of that relaxation, 0.20 eV is the correction for the cell's size, mostly for the ions' polarisation beyond it. The motion and its forces are only those within the cell. By the forces that set off that motion, the phonons' mean energy is 19 meV, and so the Huang–Rhys factor is 37. That makes the band 0.27 eV wide at half its height in the cold, and 0.46 eV at 300 K. The two states' parabolas cross 0.52 eV up, which is the classical barrier to capture without light. Any error in HSE06's gap passes into these energies. Stiff modes rule the phonons' mean energy, so the Huang–Rhys factor is a lower bound. In our tests in GaN, this method's emission peaks were 0.15 to 0.9 eV too low.", "At a charge of +3 at least one starting structure didn't settle, or rearranged the whole cell, and is left out.", "By this method, the last hole at a charge of +3 is bound hardly more deeply, if at all, than one that traps itself in the perfect crystal, which gains 0.37 eV with its self-interaction avoided. So it may belong or pass to the host, and that charge may not be stable. The charges +2 and 0 are stable by 0.11 eV at most, which is within this method's error, so they may not all be stable. Only the nearest neighbours are listed, so longer bonds may be left out. HSE06 often makes so wide a gap too narrow, by a few tenths of an eV or, in the widest, by over 2 eV, so levels may lie further from one edge or both than is given, and one just inside the true gap may be missed. The edges' error also passes into the formation energies of charged states, and of those with a shallow or localised carrier."]}, "run_times": {"this_property": ["Our DFT code, r²SCAN single point, 2 runs (18 atoms): 13 s (16 k-points) and 21 s (75 k-points) on 4 vCPUs (AMD EPYC).", "Our DFT code, r²SCAN single point with band energies (18 atoms, 16 k-points, bands at 37 k-points): 15 s on 16 vCPUs (AMD EPYC).", "Our DFT code, r²SCAN single point with band energies, 2 runs (18 atoms, 16 k-points): 19 s (bands at 6 k-points) and 26 s (bands at 13 k-points) on 4 vCPUs (AMD EPYC).", "Our DFT code, HSE06 single point with band energies (18 atoms, 16 k-points, bands at 2 k-points): 2.0 min on 16 vCPUs (Intel Xeon).", "Our DFT code, r²SCAN single point with band energies (18 atoms, 32 k-points, bands at 4 k-points): 9 s on 4 vCPUs (AMD EPYC).", "Our DFT code, r²SCAN DFPT Γ-point phonons, permittivity and Born charges with their ground state (18 atoms, 32 k-points, further k-points of its own for the field's response): 92 s on 16 vCPUs (Intel Xeon).", "pydefect, finite-size charge corrections, 18 runs: 2 to 3 s each on 4 vCPUs (AMD EPYC), summing to 40 s.", "Its runs, timed or not, include those on the perfect crystal, and any on an element, but not those behind its hull of competing phases."]}}